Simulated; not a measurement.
{"formula": "MnVBr4", "space_group": "P2/m", "property": "magnetic ground state among collinear orders", "method": {"name": "r²SCAN+U+rVV10 (U = 1.7 eV on Mn and 1 eV on V)", "program": "dft", "known_error": "On oxides and halides with a U in our tests, it told rightly whether a magnet has a net moment or is an antiferromagnet in 158 of 184, missed measured ordered moments by 0.3 μB on average, and gave an order to 10 of 11 that really have none. Its competing phases and elements may have used any of our builds. Put on one zero, their energies agreed within 0.13 meV per atom in nine of ten, but about one magnetic run in fifty ended in another state."}, "notes": ["The moments are spins alone, and a site's is that within a sphere whose radius is about 0.4 of its atom's shortest bond.", "A label such as Br1 counts that element's sites, in the structure's order.", "In our tests on five chlorides and bromides, the gap in r²SCAN with a U was up to 1.5 eV too narrow."], "caution": "Some of these results are doubtful; see the notes after them.", "values": {"magnetic_order": "antiferromagnetic", "kind_of_order_is_decided_in_this_method": true, "net_moment_μB_per_formula_unit": 0.0, "site_moments_μB": {"Mn": [4.54, -4.54], "V": [2.58, -2.58], "Br1": [0.03, -0.03], "Br2": [0.05, -0.05, 0.0]}, "list_of_orders": [{"order": "the ground state's order (spins opposed in 3/4 of the Mn–V pairs at 3.84 Å and none of the Mn–Mn pairs at 6.20 Å)", "energy_meV_per_magnetic_atom": -5.3}, {"order": "spins opposed in all of the Mn–V pairs at 3.84 Å and all of the Mn–Mn pairs at 6.20 Å", "energy_meV_per_magnetic_atom": -5.2}, {"order": "spins opposed in 3/4 of the Mn–V pairs at 3.84 Å and half of the Mn–Mn pairs at 6.20 Å", "energy_meV_per_magnetic_atom": -5.1}, {"order": "Mn opposed to V (spins opposed in all of the Mn–V pairs at 3.84 Å and none of the Mn–Mn pairs at 6.20 Å)", "energy_meV_per_magnetic_atom": -5.0}, {"order": "parallel spins", "energy_meV_per_magnetic_atom": 0}]}, "structure": {"cell": {"a": 6.608, "b": 3.819, "c": 6.23, "beta": 89.99}, "sites": [["Mn", "1a", 0, 0, 0], ["V", "1e", 0.5, 0.5, 0], ["Br", "2m", 0.3375, 0, 0.2406], ["Br", "2n", 0.1707, 0.5, 0.7563]], "relaxed_in": "r²SCAN+U+rVV10 (U = 1.7 eV on Mn and 1 eV on V)", "starting_structure": "a guess, made by putting other elements into another crystal's structure, and relaxing or resizing it with learned potentials"}, "ground_state": {"method": "r²SCAN+U+rVV10", "program": "dft", "energy_above_hull_meV_per_atom": 0}, "notes_on_the_results": {"notes": ["By their coarse meshes of k-points, the list's energies can be several meV off.", "Spins are opposed in 3/4 of the Mn–V pairs at 3.82 Å and in half of the Mn–Mn pairs at 3.82 Å.", "This is the lowest state found from 19 collinear starts. The list's distances and energies, per Mn or V atom, are from rougher runs with fewer k-points, on the structure relaxed from parallel spins. With the two compared states relaxed and with the full k-points, this state lies 7.1 meV per Mn or V atom below parallel spins. The list leaves out further states, from −5.1 up.", "In its magnetic order, a distortion shifts atoms by up to 0.02 Å, which is averaged out in the structure that is given."]}}